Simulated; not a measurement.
{"formula": "BaMnSe3", "space_group": "P2_1/m", "property": "relaxed structure and formation energy", "method": {"name": "r²SCAN+rVV10", "program": "dft"}, "notes": ["A learned potential took the relaxation's first steps, and DFT finished it. No distortion of lower symmetry was looked for, except any that an order of spins or orbitals brings, so the crystal may be unstable against one.", "The hull is built from a list of measured and predicted phases of these elements, in the same method. Most of those were relaxed by a learned potential and then loosely by DFT, which in a few left the potential's cell as it was.", "In our tests the cohesive energies of 22 transition metals missed by 0.4 eV per atom on average, and a compound carries its elements' errors in proportion.", "The states at the Fermi level are averaged over about 0.1 eV.", "A label such as Se1 counts that element's sites, in the structure's order.", "The formation energy is relative to bcc Ba, antiferromagnetic δ-Mn (lower in r²SCAN+rVV10 than its usual form) and trigonal Se.", "Without a U, r²SCAN+rVV10 can turn an insulating sulfide or selenide with moments into a metal, as r²SCAN did GaV₄S₈ in our tests, though most such metals had no gap in HSE06 either.", "r²SCAN+rVV10 can give a metal moments that are too large, or that the real one lacks, and can choose the wrong order."], "values": {"formation_energy_eV_per_atom": -1.3, "energy_above_hull_meV_per_atom": 81, "cohesive_energy_eV_per_atom": 4.06, "band_gap_eV": 0.0, "states_at_fermi_level_per_eV_per_atom": 0.3, "unenhanced_sommerfeld_coefficient_mJ_per_K2_per_mol_of_atoms": 0.7, "density_g_per_cm3": 5.53, "volume_Å3_per_atom": 25.79, "magnetic_order": "ferromagnetic", "kind_of_order_is_decided_in_this_method": true, "net_moment_μB_per_formula_unit": 3.0, "dimensions_of_bonding": 3, "is_polar": false, "nearest_neighbours_Å": {"Mn–Se": 2.39, "Ba–Se": 3.3}, "neighbours": {"Ba": "10 Se at 3.30 to 3.70 Å and 1 Mn at 3.64 Å [2 more Se at 4.00 Å]", "Mn": "5 Se (1 at 2.39, 2 at 2.42 and 2 at 2.43 Å) [MnSe₅ square pyramid]", "Se1": "1 Mn at 2.39 Å and 4 Ba (1 at 3.30, 2 at 3.33 and 1 at 3.41 Å)", "Se2": "2 Mn at 2.42 and 2.43 Å (94° apart) and 3 Ba (2 at 3.59 and 1 at 3.70 Å)"}, "shortest_distances_of_other_pairs_Å": {"Mn–Mn": 3.55}, "lowest_mixture_of_other_formulas": [{"formula": "Ba2MnSe3", "space_group": "Pnma", "share_of_atoms": 0.48, "formation_energy_eV_per_atom": -1.942, "structure_is_from": "the Materials Project"}, {"formula": "MnSe2", "space_group": "P-3m1", "share_of_atoms": 0.36, "formation_energy_eV_per_atom": -0.685, "structure_is_by_analogy": true}, {"formula": "BaSe3", "space_group": "P-42_1m", "share_of_atoms": 0.16, "formation_energy_eV_per_atom": -1.266, "structure_is_from": "the Materials Project"}], "energy_above_that_mixture_meV_per_atom": 81}, "structure": {"cell": {"a": 5.998, "b": 6.618, "c": 6.511, "beta": 93.57}, "sites": [["Ba", "2e", 0.2239, 0.25, 0.3682], ["Mn", "2e", 0.5499, 0.25, 0.9159], ["Se", "2e", 0.7291, 0.25, 0.598], ["Se", "4f", 0.2489, 0.0038, 0.8787]], "relaxed_in": "r²SCAN+rVV10", "before_relaxation": {"source": "a calculated one from the Alexandria database", "space_group": "P2_1/m", "cell": {"a": 6.059, "b": 6.653, "c": 6.651, "beta": 91.64}, "sites": [["Ba", "2e", 0.2388, 0.25, 0.3636], ["Mn", "2e", 0.5527, 0.25, 0.9109], ["Se", "2e", 0.7346, 0.25, 0.5979], ["Se", "4f", 0.2563, 0.0022, 0.8855]]}}, "notes_on_the_results": {"notes": ["Through its 10 Se, Ba shares faces with 2 Ba and 1 Mn, edges with 6 Ba and 4 Mn, and corners with 4 Ba and 5 Mn. Through its 5 Se, Mn shares a face with 1 Ba, edges with 4 Ba and 2 Mn, and corners with 5 Ba.", "Another structure of this formula, one from Alexandria in space group C2/m, lies 55 meV per atom below the crystal. That structure has a formation energy of −1.355 eV per atom and 25.2 Å³ per atom, and is listed with 10 atoms in its primitive cell. On its own mesh of k-points, that structure's gap is 0.1 eV in r²SCAN+rVV10 (a full calculation may find another magnetic order, and a gap that differs by about 1 eV).", "The MnSe₂ in the mixture lies 50 meV per atom below a measured form, which is in space group Pa-3 (COD 1010097).", "It has no gap, as the valence and conduction bands overlap, by at least 0.33 eV."], "on_the_method": {"known_error": "On compounds with a large volume per atom in our tests, it missed measured formation enthalpies by 0.06 eV per atom and volumes by 1.7% on average. Its competing phases and elements may have used any of our builds. Put on one zero, their energies agreed within 0.13 meV per atom in nine of ten, but about one magnetic run in fifty ended in another state."}}, "run_times": {"relaxation_and_ground_state": ["The learned potential PET-OMat, first guess at the structure, which DFT may not use (10 atoms): 11 s on 4 vCPUs (AMD EPYC).", "r²SCAN+rVV10 single point (10 atoms, 36 k-points, spin-polarised): 19 s on 4 vCPUs (Intel Xeon).", "r²SCAN+rVV10 single point, 23 runs (spin-polarised): from 8 s (10 atoms, 180 k-points, light settings) to 66 s (20 atoms, 90 k-points, light settings) on 16 vCPUs, summing to 10 min.", "r²SCAN+rVV10 relaxation, 3 runs (spin-polarised): from 34 s (10 atoms, 144 k-points, 6 steps) to 61 s (20 atoms, 90 k-points, 6 steps) on 16 vCPUs (Intel Xeon), summing to 2.6 min.", "r²SCAN+rVV10 single point with band energies, 5 runs (10 atoms, 400 k-points, spin-polarised): from 31 s (bands at 30 k-points) to 50 s (bands at 260 k-points) on 16 vCPUs (Intel Xeon), summing to 3.4 min.", "Together these used 4.3 vCPU-hours."]}}